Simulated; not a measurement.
{"formula": "Zr4Zn2S", "space_group": "C2/m", "property": "electric field gradients and quadrupole couplings", "method": {"name": "r²SCAN", "program": "dft", "known_error": "In our tests on 74 crystals, 83 quadrupole couplings of various elements lay typically 10% from the measured ones, and within 25% four times in five, though small ones can be far off."}, "notes": ["The gradients are for atoms at rest. Vzz is the tensor's principal value of largest size. A coupling is the size of eQVzz/h, for the isotope's tabulated quadrupole moment Q (Stone, IAEA, INDC(NDS)-0833, 2021). A site's number counts its element's sites in the structure's order."], "caution": "Some of these results are doubtful; see the notes after them.", "values": {"sites": {"Zr1": {"Vzz_1e21_V_per_m2": -4.58, "asymmetry": 0.01, "isotope": "91Zr", "quadrupole_coupling_size_MHz": 19.5, "highest_NQR_line_MHz": 5.85}, "Zr2": {"Vzz_1e21_V_per_m2": -1.41, "asymmetry": 0.93, "isotope": "91Zr", "quadrupole_coupling_size_MHz": 6.01, "highest_NQR_line_MHz": 1.61}, "Zn": {"Vzz_1e21_V_per_m2": -1.85, "asymmetry": 0.76, "Vzz_axis": "at 40° to its shortest bond (to Zn)", "isotope": "67Zn", "quadrupole_coupling_size_MHz": 5.44, "highest_NQR_line_MHz": 1.5}, "S": {"Vzz_1e21_V_per_m2": 0.51, "asymmetry": 0.78, "isotope": "33S", "quadrupole_coupling_size_MHz": 0.854, "highest_NQR_line_MHz": 0.469}}}, "structure": {"cell": {"a": 10.921, "b": 3.77, "c": 7.939, "beta": 123.76}, "sites": [["Zr", "4i", 0.0923, 0, 0.3717], ["Zr", "4i", 0.323, 0, 0.9152], ["Zn", "4i", 0.376, 0, 0.339], ["S", "2a", 0, 0, 0]], "relaxed_in": "r²SCAN", "starting_structure": "a calculated one from the Alexandria database"}, "ground_state": {"method": "r²SCAN", "program": "dft", "energy_above_hull_meV_per_atom": 33, "magnetic_order": "none"}, "notes_on_the_results": {"notes": ["At Zr1, Zr2 and S, a coarser mesh of k-points may change the gradient by up to a quarter, or by 0.04 × 10²¹ V/m² where it is small.", "Where the asymmetry is near 1, Vzz's sign and axis say little."]}, "run_times": {"this_property": ["r²SCAN single point with electric field gradients, 2 runs (7 atoms): 13 s (1,344 k-points) and 29 s (3,267 k-points) on 16 vCPUs (AMD EPYC)."]}}